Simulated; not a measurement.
{"formula": "TiCoNi2", "space_group": "Amm2", "property": "magnetocrystalline anisotropy and orbital moments", "method": {"name": "r²SCAN with spin–orbit coupling, in the projected form, by second variation, summed by tetrahedra, without the spins' canting", "program": "dft", "known_error": "On 20 ferromagnetic metals in our tests, given their measured structures and orders, it had the measured easy direction for 16 and the anisotropy constant within a factor of two for 10, but another order can reverse its sign. r²SCAN has no unique form for spins that can tilt. On 60 random magnets with small cells, in the DFT code but with smearing, older PAW data and coarser k-meshes, the spin–orbit part in its multicollinear form, which we trust less, differed from the projected form's by a median of 21%, and had the other sign for 6."}, "notes": ["The anisotropy field is 2K/M, the magnetic hardness is √(K/μ₀M²), and the bound on the energy product is for a coercivity as large as that field.", "The anisotropy is for 0 K, and includes the dipolar energy. We haven't tested the orbital moments against measurements.", "An element's sites are numbered as they come in the structure.", "The remaining notes are on the crystal's structure and ground state.", "r²SCAN puts the magnetic metals Cr, Fe and Co too low in energy beside many of their compounds, so one that has been made can seem unstable, most of all where that element is among its competing phases.", "r²SCAN can give a metal moments that are too large, or that the real one lacks, and can choose the wrong order."], "structure": {"cell": {"a": 8.263, "b": 5.034, "c": 8.803}, "sites": [["Ti", "2a", 0, 0, 0], ["Ti", "2b", 0.5, 0, 0.3292], ["Ti", "4c", 0.2482, 0, 0.6651], ["Co", "2a", 0, 0, 0.4942], ["Co", "2b", 0.5, 0, 0.8364], ["Co", "4d", 0, 0.2389, 0.254], ["Ni", "4c", 0.251, 0, 0.1647], ["Ni", "4e", 0.5, 0.2419, 0.0771], ["Ni", "8f", 0.2505, 0.2494, 0.9148]], "relaxed_in": "r²SCAN", "starting_structure": "a calculated one from the Materials Project"}, "values": {"anisotropy_constant_MJ_per_m3": 0.12, "anisotropy_energy_meV_per_magnetic_atom": 0.033, "easy_axis": "a", "hard_axis": "b", "direction_is_clear_of_the_k_point_error": true, "anisotropy_field_T": 1.3, "magnetic_hardness_parameter": 1.63, "bound_on_the_energy_product_kJ_per_m3": 11, "spin_magnetisation_T": 0.23, "orbital_moments_μB": {"spins along a": {"Ti1": -0.012, "Ti2": -0.005, "Ti3": -0.002, "Co1": 0.051, "Co2": 0.045, "Co3": 0.052, "Ni1": 0.007, "Ni2": 0.01, "Ni3": 0.011}, "spins along c": {"Ti1": -0.005, "Ti2": -0.006, "Ti3": -0.004, "Co1": 0.054, "Co2": 0.044, "Co3": 0.048, "Ni1": 0.003, "Ni2": 0.009, "Ni3": 0.012}}}, "ground_state": {"method": "r²SCAN", "program": "dft", "energy_above_hull_meV_per_atom": 33, "magnetic_order": "ferromagnetic"}, "notes_on_the_results": {"notes": ["Spin–orbit coupling is added to the collinear state by second variation. In r²SCAN the spin moments within atomic spheres are Ti1 −0.39, Ti2 −0.29, Ti3 −0.31, Co1 1.19, Co2 1.07, Co3 1.25, Ni1 0.12, Ni2 0.15, Ni3 0.19 μB. The magnetic atoms are taken to be those of Co1, Co2 and Co3.", "The easiest direction is a. Spins along c cost 0.0334 meV per magnetic atom more, and along b, the hardest, 0.0353. The barrier between the first two is K = 0.117 MJ/m³, to within about 0.032 from the k-points and how they are summed.", "In meV per magnetic atom, the energy along c less that along a is made of +0.042 from spin–orbit coupling in second variation with smearing, −0.002 from removing the smearing and −0.007 from the dipolar fields between the atoms (without a sample's shape). Half the change in each element's spin–orbit energy is Ti +0.002, Co +0.015, Ni +0.024. That splits what two elements cause together equally between them, and would add up to the first part if second order were exact.", "Orbital moments are means over a site's atoms, projected on orthogonalised (Löwdin) atomic orbitals, in second variation, and positive where parallel to the atom's spin.", "The dipolar part is summed over the spin density of the run without spin–orbit coupling. It leaves out each atom's field on itself, taking an atom to be all the points that lie nearest to it.", "In its projected form, r²SCAN sees the spin density only along the direction that is being tested, so a tilt of the spins away from that direction has no exchange field. Symmetry lets the spins cant when they lie along some of these directions. The projected form leaves out the energy of that canting, which can exceed the whole anisotropy, and reverse its sign.", "The finest k-mesh has 2,048 points. The directions' energies are summed on it by tetrahedra, which have no smearing but converge more slowly with the k-mesh. The density, the spin and orbital moments and the elements' shares have a Gaussian smearing of 0.1 eV. The PAW data and the cutoff, of 561 eV, are the defaults of the DFT code."]}, "run_times": {"this_property": ["r²SCAN single point (16 atoms, 256 k-points, spin-polarised): 68 s on 8 vCPUs (Intel Xeon).", "NumPy and SciPy, dipolar sum over the spin density: 7 s on 8 vCPUs (Intel Xeon).", "r²SCAN single point with force-theorem magnetic anisotropy, continued from the converged state (16 atoms, 256 k-points, 2,048-point k-mesh for the non-self-consistent bands, spin-polarised): 13 min on 8 vCPUs (Intel Xeon).", "Together these used 1.8 vCPU-hours."]}}